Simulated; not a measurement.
{"film": "amorphous Ga–Zn oxide (Ga:Zn = 5:1)", "defect": "a doubly ionised oxygen vacancy", "series": "Oxygen vacancies in whole cells of amorphous In–Ga–Zn oxides, from film to film", "method": "Plane-wave PAW DFT in our DFT code, at the one k-point (¼, ¼, ¼) and at the film's own fixed lattice. r²SCAN found the structures, with the middle of a smooth cutoff at 330 eV in the searches and then at 540 eV. HSE06, DD-PBE0 and HISS are single points at those structures, at 510 eV. DD-PBE0 has 1/ε∞ = 0.309 of exact exchange, by the film's calculated ε∞, and HISS is a double range-separated hybrid. An even number of electrons was relaxed without spin, and then tested for a lower magnetic state in r²SCAN, but not in the hybrids. \"HSE06, relaxed\" has each structure converged again in HSE06. The search alone was at the k-point (½, ½, ½). A site is named by the metals about its O in the perfect film. A vacancy's site is the O's place that is left over when all O are matched to those by the least movement. The vacancy was relaxed at every O, and again with each near O halfway into it. Further starts came from a learned potential, which relaxed nine hard shakes at every O, and annealed the 16 lowest sites for 16 ps at up to 900 K. The neutral vacancy was relaxed at every O and about the lowest ionised forms, with metals drawn together, but had no anneal of its own, which may raise the level. A neutral form counts only if it keeps its electrons, though one that gives them to the conduction band may lie lower. A minimum or a hop wasn't kept if its atoms that move over 0.5 Å (16 or more, for a neutral form) form a chain across the cell, and so join their own images. A glass can relax for good when it's disturbed. So at low or limiting minima the defect was undone and the film relaxed, and any gain of over 0.05 eV was added back there, and at each minimum that is nearer to that film than to the first. That test can miss a gain, so a low site may still owe some of its depth to one. It can also find a gain that a form hadn't taken, which puts that form too high. A vacancy's O was put back in its own place and in other holes, 24 of them for the lowest sites. A minimum's chain across the cell was counted from the first film. But once the search had ended, up to two refused minima of charge +2 were tested further, if they lay over 0.05 eV under the lowest and had no chain as counted from a film that had relaxed for good. Each was kept if it stayed that low after more tests for a gain, and also after allowing for its change against plain vacancies in a cell four times as large. A gain that those tests found was also added back at any kept minimum that is nearer to its film than to every earlier one. The table's energies are r²SCAN single points at 540 eV on the search's structures. An O's lowest minimum may also be one that the search for hops came upon, and the low sites were searched hardest. The cell's lowest were relaxed again at 540 eV. A linear fit of ours, of the hybrids' energies to interatomic distances, then picked any further minima of charge +2 that a hybrid might put under the lowest, and up to three of those were converged too. One was passed over if it lay in another relaxed film, or if its own or a neighbour's undoing showed a gain in r²SCAN, or by that fit one of over half its depth in a hybrid. No value is the fit's. A formation energy has the Fermi level at the same method's conduction edge, with the atoms at rest, counts O from ½O₂ and H from ½H₂, and has Kumagai and Oba's correction for a charge's images, as the mean over the cell's converged structures at that charge. The level is the Fermi level at which the lowest forms that were found at the two charges tie, wherever they lie in the cell. It's counted from that edge, so one in the gap is negative. Lengths, charges and harmonic wavenumbers are r²SCAN's. In, Ga and Zn count as bonded to O within 2.65, 2.35 and 2.5 Å, and to H within 2.45, 2.2 and 2.25. A bond to O is broken or made if it passes that by 0.15 Å on both sides.", "film's_making": "The film is modelled by 8 cubic, periodic and stoichiometric cells of 174 atoms, with no surface and no hydrogen of their own. A learned potential cooled each from a melt, at 10 K/ps from 1,900 to 700 K, at no pressure. r²SCAN relaxed the cells to zero pressure, though a cube keeps a shear stress of about 1 GPa, and aged them: it put a vacancy (neutral, and +2) or a proton at each O, or a hydride beside each metal atom, relaxed, undid that and relaxed again, and kept any form that was over 0.04 eV lower with no O–O or metal–metal bond. A wider search can still find lower ones. A sputtered or ALD film isn't made so, and its structure may differ.", "known_errors": "In six cells of different compositions, r²SCAN's search for the ionised vacancy went on with more starts at every O, about 65% more hops and a longer anneal at 1,000 K, which lowered the lowest site in two, by 0.05 and 0.15 eV (2 and 10% of the long-range barrier). None of those cells was of lowered density. A minimum that is nearer to several relaxed films than to the first takes the greatest of their gains, which may be too much. At the search's own sites every method takes r²SCAN's gain, which the lowest has in about a third of the cells. Some of a site's depth in a hybrid may be a gain of the film's that r²SCAN lacks. The remaining tests were of defects at single sites in such films. Forms in five compositions were relaxed again in cells eight times as large, in r²SCAN at the lower cutoff and with no new search. Some bare vacancies then gave their electrons to the band, and fell by 0.4 to 1.5 eV (30% of r²SCAN's gap or more), so the small cell can hold forms that a film wouldn't. They were all three neutral ones whose filled level lay within 0.3 eV of the conduction edge, three of 13 from there to 0.7, and seven of nine at +1 within 0.6, but none of 13 deeper forms. With electrons kept at the defect, 39 levels moved by 0.05 eV (root mean square; 4% of that gap), and 81 formation energies by 0.06, but 20 others, in which more than five atoms move over 0.5 Å, by 0.18 (15%). At the same structures, 16 r²SCAN levels differed in VASP by 0.04 eV, and 40 formation energies by 0.07 (root mean squares; 3 and 5% of the gap). From each method's conduction edge, 29 levels lay on average 0.57 eV higher in r²SCAN than in the RPA with G₀W₀'s edge, and 0.40 higher in HSE06 (19 and 14% of G₀W₀'s gap). DD-PBE0's and HISS's differed from the RPA's by 2 and 5% of it (root mean squares), though their gaps are 17% wider.", "lab_check": "We found no measured thermodynamic level or formation energy of this defect in an amorphous film, so those and their trends with composition are unchecked. In crystalline ZnO, each method makes the vacancy deep, with no stable +1 charge, as is observed. Its filled level's depth there was 32% (1.0 eV) less than its absorption peak's energy in HSE06, which misses our bar of 0.8 eV, and 9 to 11% less in DD-PBE0 and HISS. With no bar set, 53 neutral vacancies' filled levels in amorphous InGaZnO₄ were compared with the mean optical depths of states in two sorts of transistor, which were put down to vacancies only by comparison with DFT. On average HSE06's were 17 and 31% too shallow, DD-PBE0's 36 and 13% too deep, and HISS's within 15%. HSE06's gap of amorphous InGaZnO₄ is 21% under measured ones, and DD-PBE0's and HISS's are 8 to 9% over.", "cell": {"name": "cell 1", "atoms": "Ga60 Zn12 O102", "side_Å": 12.77, "film's_density_g/cm³": 5.2, "defects_per_cm³": "5e+20"}, "table_in_r²SCAN": {"columns": "the O that was taken out and its metals; after a plain relaxation, the O whose place is vacant, the furthest move of an atom in Å and the energy; and the energy of the lowest minimum that was found with the first O's place vacant. Energies are in eV, over the table's lowest.", "rows": ["72 Ga4 72 0.6 1.71 0.84", "73 Ga3 73 1.3 1.37 1.12", "74 Ga3 131 1.4 1.32 0.63", "75 Ga3 75 1.7 1.45 0.58", "76 Ga2Zn 76 1.0 1.04 0.85", "77 Ga2Zn 77 0.9 3.89 3.77", "78 Ga3 78 0.7 2.51 2.51", "79 Ga3Zn 79 1.6 2.21 2.21", "80 Ga3 80 1.2 2.17 2.00", "81 Ga2Zn 81 2.2 1.37 1.07", "82 Ga3 82 1.4 1.34 0.57", "83 Ga2Zn 83 0.5 3.44 2.22", "84 Ga2Zn 84 0.9 2.82 2.51", "85 Ga3 85 0.7 2.49 2.10", "86 Ga2Zn 86 0.7 2.96 2.96", "87 Ga3 93 1.7 1.64 none", "88 Ga4 88 1.4 1.25 1.25", "89 Ga3 89 0.6 2.27 1.63", "90 Ga2Zn 90 0.6 3.18 2.74", "91 Ga3Zn 91 0.8 2.17 1.93", "92 Ga2Zn 92 1.1 1.85 1.85", "93 Ga2 93 1.4 1.64 1.28", "94 Ga3 94 1.3 2.05 1.12", "95 Ga3 95 1.0 2.71 2.66", "96 Ga3 96 1.1 3.08 3.08", "97 Ga2Zn 97 1.0 2.07 1.49", "98 Ga3 149 2.9 0.39 none", "99 Ga3 99 1.3 2.01 1.27", "100 Ga3 100 0.4 2.17 2.17", "101 Ga3 101 1.3 1.65 1.65", "102 Ga2Zn2 102 1.1 2.80 2.80", "103 Ga3 103 1.2 2.16 2.07", "104 Ga3 104 0.9 2.58 2.15", "105 Ga3 105 0.9 3.71 3.71", "106 Ga3 106 1.2 1.69 1.45", "107 Ga3 107 0.8 3.02 3.02", "108 Ga2Zn 108 1.0 1.63 1.38", "109 Ga2Zn 109 1.4 1.23 1.23", "110 Ga3 110 0.9 2.41 2.22", "111 Ga3 122 1.4 2.37 2.61", "112 Ga3 112 1.5 1.28 0.37", "113 Ga3 113 0.9 2.14 1.53", "114 Ga3 114 1.6 1.53 1.15", "115 Ga3 115 1.1 1.09 0.50", "116 Ga3 116 1.3 1.77 1.25", "117 GaZn2 117 1.0 1.33 1.33", "118 Ga2Zn 115 2.1 1.55 4.03", "119 GaZn2 119 1.0 1.63 1.63", "120 Ga3 120 1.1 2.17 1.48", "121 Ga2Zn 121 0.8 1.33 0.56", "122 Ga2Zn2 122 0.9 2.41 2.31", "123 Ga2Zn 123 1.3 0.88 0.71", "124 Ga3Zn 124 1.7 2.27 2.10", "125 Ga3 125 1.2 1.41 1.35", "126 Ga3Zn 126 0.7 1.96 1.82", "127 Ga3 127 1.4 1.63 1.63", "128 Ga3 128 0.7 3.76 3.76", "129 Ga3 129 1.1 2.19 2.19", "130 Ga3 130 0.7 2.05 1.63", "131 Ga2Zn 131 1.3 0.98 0.59", "132 Ga2 132 0.5 3.65 3.07", "133 GaZn2 133 1.1 0.80 0.57", "134 Ga3Zn 134 1.0 1.37 1.37", "135 GaZn3 131 2.6 0.98 2.46", "136 Ga3 126 1.5 2.53 2.41", "137 Ga3 137 0.9 2.72 2.72", "138 Ga2Zn 138 0.7 2.72 2.05", "139 Ga4 139 0.7 2.21 2.21", "140 Ga3 140 0.7 2.73 2.40", "141 GaZn3 141 0.5 1.92 1.30", "142 Ga3Zn 142 0.7 2.92 2.92", "143 Ga3 143 1.1 3.43 3.06", "144 Ga3 144 1.1 4.10 3.55", "145 Ga3 145 1.0 2.30 1.71", "146 Ga3 146 1.1 1.55 1.17", "147 Ga3 147 1.8 2.53 2.53", "148 Ga3 148 0.7 2.17 1.72", "149 Ga3 149 0.7 0.39 0.00", "150 Ga2Zn 150 2.0 1.11 0.44", "151 Ga2Zn2 151 0.8 2.20 1.67", "152 Ga3Zn 152 1.2 3.38 3.38", "153 Ga3 153 1.1 3.33 2.99", "154 Ga2Zn 154 0.7 2.83 2.83", "155 Ga3Zn 155 1.0 2.49 1.83", "156 Ga3 156 1.2 1.87 1.87", "157 Ga2Zn2 157 0.5 1.05 0.56", "158 Ga3 158 0.9 1.93 1.93", "159 Ga3Zn 159 0.6 2.03 1.75", "160 Ga3 160 1.2 1.57 1.44", "161 Ga3 116 1.4 1.77 0.99", "162 Ga3 162 0.4 2.72 2.72", "163 Ga3 163 1.0 3.51 3.51", "164 Ga3 164 0.6 2.46 2.10", "165 Ga3 165 1.1 2.78 2.47", "166 Ga2Zn 166 1.5 1.76 1.76", "167 Ga2Zn2 167 1.2 1.79 1.25", "168 Ga2Zn 168 0.5 1.21 0.25", "169 Ga3 149 2.5 0.39 0.42", "170 Ga4 170 0.4 2.58 2.28", "171 Ga2Zn 171 1.6 2.54 2.54", "172 Ga3 172 1.1 1.33 1.02", "173 Ga2Zn 173 0.9 3.26 2.87"], "after_a_plain_relaxation": {"mean_eV": 2.1, "standard_deviation_eV": 0.8, "mean_by_metals_eV": {"GaZn2": "1.25 at 3 sites", "Ga4": "1.94 at 4 sites", "Ga2Zn2": "2.05 at 5 sites", "Ga2Zn": "2.08 at 22 sites", "Ga3": "2.14 at 55 sites", "Ga3Zn": "2.31 at 9 sites"}}}, "cell's_gap_eV": {"r²SCAN": 2.16, "HSE06": 3.38, "DD-PBE0": 4.69, "HISS": 4.34, "HSE06, relaxed": 3.43}, "lowest_at_charge_+2": [{"site": "O 149 (Ga3)", "its_metals_in_the_perfect_film_(and_how_many_O_each_has)": "Ga at 1.80 Å (4 O), Ga at 1.91 Å (5 O), Ga at 1.97 Å (5 O)", "film's_change": {"furthest_move": "Zn by 2.64 Å", "move_over_0.5_Å": "2 Zn, 2 Ga and 2 O", "bonds_broken": "3 Ga–O and 3 Zn–O", "bonds_made": "3 Ga–O and 3 Zn–O"}, "atoms_within_3.5_Å_xyz": "O 1.82 0.08 -0.85; O -1.07 -0.55 -1.69; Ga 0.68 -1.13 -1.62; Ga 1.12 1.71 -0.42; O 0.81 2.00 1.35; Ga 0.30 0.64 2.52; O -1.46 0.24 2.16; O 0.95 -2.54 -0.37; O -2.11 1.77 -0.29; Ga -1.56 1.21 -1.98; O 0.09 2.05 -1.98; O 1.17 -1.10 2.39; Ga -2.81 0.66 0.93; Ga 2.04 -2.30 1.12; Zn -2.46 -1.97 -1.43; O -3.34 -0.98 0.26", "formation_energy_eV": {"r²SCAN": 2.89, "HSE06": 3.23, "DD-PBE0": 4.34, "HISS": 4.11, "HSE06, relaxed": 3.27}, "notes": ["Here or in a minimum beside it the film itself has relaxed for good, for which 0.23 eV, from the search, was added to every method's energy."]}, {"site": "O 149 (Ga3)", "its_metals_in_the_perfect_film_(and_how_many_O_each_has)": "Ga at 1.80 Å (4 O), Ga at 1.91 Å (5 O), Ga at 1.97 Å (5 O)", "film's_change": {"furthest_move": "Zn by 2.79 Å", "move_over_0.5_Å": "5 Zn, 5 Ga and 6 O", "bonds_broken": "5 Ga–O and 9 Zn–O", "bonds_made": "6 Ga–O and 8 Zn–O"}, "atoms_within_3.5_Å_xyz": "O -1.11 -0.55 -1.64; Ga 0.65 -1.09 -1.63; O 1.82 0.14 -1.00; Ga 1.19 1.85 -0.64; O 0.73 2.00 1.16; Ga 0.26 0.63 2.36; O -1.51 0.20 2.10; O 0.93 -2.51 -0.40; Ga -1.61 1.18 -1.96; O 1.16 -1.12 2.35; O -2.25 1.82 -0.34; O 0.00 2.10 -2.12; Ga -2.90 0.74 0.94; Ga 2.06 -2.29 1.07; Zn -2.54 -1.93 -1.37", "formation_energy_eV": {"r²SCAN": 2.92}, "notes": ["Here or in a minimum beside it the film itself has relaxed for good, for which 0.70 eV, from the search, was added to every method's energy."]}], "lowest_at_charge_0,_from_220_starts": [{"site": "O 93 (Ga2)", "trapped_electrons": {"of_the_highest_filled_level": "Ga with 3 O has 22% (and gains 0.66 e), Ga with 4 O has 18% (and gains 0.53 e)", "closest_of_those_metals": "Ga–Ga at 2.48 Å, against 3.11 in the perfect film"}, "film's_change": {"furthest_move": "Ga by 0.36 Å"}, "atoms_within_3.5_Å_xyz": "Ga -1.22 -0.27 -0.74; Ga 0.94 0.96 -0.77; O 1.53 1.42 1.14; O -1.34 -2.17 -0.77; O -2.66 0.14 0.45; Ga 1.61 -0.05 2.30; O -0.16 -0.29 2.82; O 2.65 0.19 -1.18; O 0.80 -0.01 -2.83; O -2.06 0.18 -2.42; O 0.94 2.70 -1.57; O 2.77 -1.10 1.41; Zn -1.57 -2.77 1.02; O -1.57 2.40 1.87; O -1.63 2.98 -0.55", "formation_energy_eV": {"r²SCAN": 2.91, "HSE06": 2.75, "DD-PBE0": 2.87, "HISS": 3.17, "HSE06, relaxed": 2.75}}, {"site": "O 149 (Ga3)", "trapped_electrons": {"of_the_highest_filled_level": "Ga with 3 O has 30% (and gains 0.88 e), Ga with 5 O has 12% (and gains 0.25 e)", "closest_of_those_metals": "Ga–Ga at 2.46 Å, against 2.99 in the perfect film"}, "film's_change": {"furthest_move": "Zn by 2.77 Å", "move_over_0.5_Å": "5 Zn, 12 O and 6 Ga", "bonds_broken": "8 Ga–O and 9 Zn–O", "bonds_made": "9 Ga–O and 7 Zn–O"}, "formation_energy_eV": {"r²SCAN": 3.06, "HSE06": 2.94, "DD-PBE0": 3.1, "HISS": 3.4, "HSE06, relaxed": 2.91}, "notes": ["Here or in a minimum beside it the film itself has relaxed for good, for which 0.70 eV, from the search, was added to every method's energy."]}], "level_(+2/0)_from_the_conduction_edge_eV": {"r²SCAN": 0.01, "HSE06": -0.24, "DD-PBE0": -0.74, "HISS": -0.47, "HSE06, relaxed": -0.26}, "methods_agree_on_its_sign": false, "notes": ["The defect was undone at 75 minima of charge +2, and gains of up to 0.70 eV were added back at 49 of all 670."], "run_times": ["rough r²SCAN relaxations of a search, in our DFT code, 104 runs (173 to 174 atoms): 63 to 2,856 s each on 4 vCPUs (AMD EPYC, Intel Xeon).", "relaxations with a learned potential, and not DFT, 2 runs (173 atoms): 112 to 130 s each on one shared H100.", "anneals by molecular dynamics, and relaxations with a learned potential, and not DFT, 2 runs (173 atoms): 344 to 373 s each on one shared H100.", "r²SCAN single points at the search's sites, with the search for lower states, in our DFT code, 8 runs (173 atoms): 9 to 118 s each on one H100.", "rough r²SCAN relaxations of a search, in our DFT code, 28 runs (173 atoms): 23 to 57 s each on one H100.", "r²SCAN relaxation and single point, in our DFT code, 9 runs (173 atoms): 12 to 18 s each on one H100.", "single points in HSE06, DD-PBE0, HISS, with the search for lower states, in our DFT code, 23 runs (173 to 174 atoms): 37 to 63 s each on one H100.", "HSE06 relaxation and single point, in our DFT code, 10 runs (173 to 174 atoms): 19 to 27 s each on one H100.", "r²SCAN relaxation and single point, in our DFT code (174 atoms): 324 s on 8 vCPUs (Intel Xeon).", "single points in r²SCAN, HSE06, DD-PBE0, HISS, with the search for lower states, in our DFT code (174 atoms): 123 s on one H100.", "single points in HSE06, with the search for lower states, in our DFT code (174 atoms): 44 s on one H100.", "the whole cell's rough r²SCAN force constants, by finite differences, in our DFT code, 20 runs (173 atoms): 113 to 172 s each on one H100.", "r²SCAN saddle search and single point, in our DFT code, 9 runs (173 atoms): 13 to 18 s each on one H100.", "HSE06 saddle search and single point, in our DFT code, 13 runs (173 atoms): 23 to 35 s each on one H100.", "the molecule O₂ in each method, in our DFT code (2 atoms): 44 s on one H200.", "r²SCAN saddle search and single point, in our DFT code, 4 runs (173 atoms): 199 to 664 s each on 8 vCPUs (AMD EPYC, Intel Xeon)."]}